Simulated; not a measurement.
{"formula": "CaBi2PdO6", "space_group": "R3", "property": "band gap under pressure", "method": {"name": "r²SCAN, from cells of slightly less and more volume with the shape and atoms relaxed, at 0 K", "program": "dft", "known_error": "In our tests of r²SCAN on nine mostly stiff crystals without moments, the gap's dE/d ln V was on average 1.0 eV from the measured one and its dE/dP 7 meV per GPa, though a soft crystal's error per GPa can be many times that."}, "notes": ["The slopes leave out spin–orbit coupling, which can change them.", "The remaining notes are on the crystal's structure and ground state.", "In our tests on compounds of Rh, Ir, Pd, Pt or Au with oxygen or a halogen, the gap in r²SCAN was typically 30 to 50% narrower than HSE06's, which may itself be too wide."], "caution": "Some of these results are doubtful; see the notes after them.", "values": {"gap_slope_with_pressure_meV_per_GPa": 4.6, "gap_slope_with_log_volume_eV": -0.43, "least_direct_gap_slope_with_log_volume_eV": -1.63, "hydrostatic_bulk_modulus_GPa": 93.3}, "structure": {"cell": {"a": 5.8, "c": 14.47}, "sites": [["Ca", "3a", 0, 0, 0], ["Bi", "3a", 0, 0, 0.2189], ["Bi", "3a", 0, 0, 0.7254], ["Pd", "3a", 0, 0, 0.5151], ["O", "9b", 0.0062, 0.4121, 0.7779], ["O", "9b", 0.0457, 0.7636, 0.602]], "relaxed_in": "r²SCAN", "starting_structure": "a calculated one from the Alexandria database"}, "ground_state": {"method": "r²SCAN", "program": "dft", "energy_above_hull_meV_per_atom": 58, "band_gap_eV": 1.37, "band_gap_with_spin_orbit_eV": 1.31, "magnetic_order": "none"}, "notes_on_the_results": {"notes": ["With 2% less and more volume (steps of 0.02 in ln V), and the shape and atoms relaxed, the pressure changes by +1.99 and −1.74 GPa, which is a bulk modulus of 93.3 GPa. Each 1% of volume changes a by 0.21% and c by 0.59%.", "The r²SCAN gap changes by +12 meV when squeezed and by −5 meV when stretched, so dE/d ln V is −0.43 eV and dE/dP is 4.6 meV per GPa. The two sides differ, so that slope is rough.", "The least direct gap changes by +37 meV when squeezed and by −29 meV when stretched, so its dE/d ln V is −1.63 eV and its dE/dP is 17.4 meV per GPa.", "A slope of under 1 eV in the volume is within the method's error, so even its sign is unsure."]}, "run_times": {"this_property": ["r²SCAN relaxation in a fixed cell, 5 runs (10 atoms, 320 k-points): from 12 s (3 steps) to 18 s (6 steps) on 16 vCPUs (AMD EPYC), summing to 78 s.", "r²SCAN single point with band energies, 3 runs (10 atoms, 4×4×4 k-mesh, bands at 44 k-points): 9 to 10 s each on 4 vCPUs (AMD EPYC), summing to 28 s.", "Together these used 23 vCPU-minutes."]}}